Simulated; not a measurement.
{"formula": "C15H13Br3N2O3", "space_group": "P-1", "property": "electric field gradients and quadrupole couplings", "method": {"name": "r²SCAN+rVV10", "program": "dft", "known_error": "In our tests on 74 crystals, 83 quadrupole couplings of various elements lay typically 10% from the measured ones, and within 25% four times in five, though small ones can be far off."}, "notes": ["The gradients are for atoms at rest. Vzz is the tensor's principal value of largest size. A coupling is the size of eQVzz/h, for the isotope's tabulated quadrupole moment Q (Stone, IAEA, INDC(NDS)-0833, 2021). A site's number counts its element's sites in the structure's order.", "Our tests had no ²H, and no ¹⁴N in a molecule. Where water or a CH₃, NH₃ or NH₄ group turns, a measured coupling is an average, and can be far smaller.", "The remaining notes are on the crystal's structure and ground state.", "In a crystal of molecules, the gap in r²SCAN+rVV10 was typically 35 to 45% narrower than by G₀W₀ in our tests."], "caution": "Some of these results are doubtful; see the notes after them.", "structure": {"cell": {"a": 8.869, "b": 8.867, "c": 11.519, "alpha": 96.07, "beta": 112.01, "gamma": 99.96}, "sites": [["C", "2i", 0.0409, 0.0735, 0.2157], ["C", "2i", 0.0551, 0.5826, 0.2351], ["C", "2i", 0.0578, 0.1667, 0.1301], ["C", "2i", 0.0813, 0.3907, 0.4163], ["C", "2i", 0.0985, 0.2943, 0.512], ["C", "2i", 0.0793, 0.6021, 0.6714], ["C", "2i", 0.087, 0.5015, 0.7581], ["C", "2i", 0.1816, 0.9651, 0.4131], ["C", "2i", 0.1852, 0.0562, 0.3132], ["C", "2i", 0.2107, 0.5706, 0.3201], ["C", "2i", 0.2252, 0.4788, 0.4115], ["C", "2i", 0.213, 0.2414, 0.1374], ["C", "2i", 0.3427, 0.1307, 0.3223], ["C", "2i", 0.356, 0.2219, 0.2342], ["C", "2i", 0.405, 0.0561, 0.843], ["H", "2i", 0.0448, 0.6564, 0.1648], ["H", "2i", 0.0842, 0.1129, 0.665], ["H", "2i", 0.0828, 0.9808, 0.7929], ["H", "2i", 0.223, 0.2977, 0.5829], ["H", "2i", 0.1858, 0.7465, 0.6014], ["H", "2i", 0.2224, 0.3148, 0.0698], ["H", "2i", 0.3092, 0.0287, 0.6546], ["H", "2i", 0.3465, 0.4716, 0.4792], ["H", "2i", 0.4124, 0.144, 0.92], ["H", "2i", 0.3568, 0.9401, 0.8566], ["H", "2i", 0.4526, 0.1154, 0.3988], ["H", "2i", 0.4781, 0.2797, 0.2412], ["H", "2i", 0.4699, 0.9378, 0.1545], ["O", "2i", 0.2202, 0.6851, 0.6723], ["O", "2i", 0.2977, 0.0898, 0.7257], ["O", "2i", 0.3102, 0.9652, 0.5052], ["N", "2i", 0.0303, 0.8797, 0.4005], ["N", "2i", 0.0357, 0.7916, 0.4897], ["Br", "2i", 0.1383, 0.8055, 0.9999], ["Br", "2i", 0.2998, 0.4784, 0.8672], ["Br", "2i", 0.4053, 0.6807, 0.3064]], "relaxed_in": "r²SCAN+rVV10", "starting_structure": "a measured one from the Crystallography Open Database"}, "values": {"sites": {"C1": {"Vzz_1e21_V_per_m2": 2.55, "asymmetry": 0.13}, "C2": {"Vzz_1e21_V_per_m2": 2.42, "asymmetry": 0.32}, "C3": {"Vzz_1e21_V_per_m2": -3.41, "asymmetry": 0.6}, "C4": {"Vzz_1e21_V_per_m2": 1.38, "asymmetry": 0.63}, "C5": {"Vzz_1e21_V_per_m2": 2.57, "asymmetry": 0.47}, "C6": {"Vzz_1e21_V_per_m2": -2.63, "asymmetry": 0.12}, "C7": {"Vzz_1e21_V_per_m2": 3.21, "asymmetry": 0.74}, "C8": {"Vzz_1e21_V_per_m2": 3.23, "asymmetry": 0.72}, "C9": {"Vzz_1e21_V_per_m2": 2.08, "asymmetry": 0.76}, "C10": {"Vzz_1e21_V_per_m2": -2.91, "asymmetry": 0.96}, "C11": {"Vzz_1e21_V_per_m2": 2.45, "asymmetry": 0.09}, "C12": {"Vzz_1e21_V_per_m2": 2.95, "asymmetry": 0.24}, "C13": {"Vzz_1e21_V_per_m2": 3.6, "asymmetry": 0.25}, "C14": {"Vzz_1e21_V_per_m2": 3.27, "asymmetry": 0.11}, "C15": {"Vzz_1e21_V_per_m2": 4.22, "asymmetry": 0.02}, "H1": {"Vzz_1e21_V_per_m2": 2.83, "asymmetry": 0.08, "isotope": "2H", "quadrupole_coupling_size_MHz": 0.195, "highest_NQR_line_MHz": 0.15}, "H2": {"Vzz_1e21_V_per_m2": 2.7, "asymmetry": 0.25, "isotope": "2H", "quadrupole_coupling_size_MHz": 0.186, "highest_NQR_line_MHz": 0.151}, "H3": {"Vzz_1e21_V_per_m2": 2.84, "asymmetry": 0.1, "isotope": "2H", "quadrupole_coupling_size_MHz": 0.196, "highest_NQR_line_MHz": 0.152}, "H4": {"Vzz_1e21_V_per_m2": 2.62, "asymmetry": 0.08, "isotope": "2H", "quadrupole_coupling_size_MHz": 0.181, "highest_NQR_line_MHz": 0.139}, "H5": {"Vzz_1e21_V_per_m2": 2.32, "asymmetry": 0.23, "isotope": "2H", "quadrupole_coupling_size_MHz": 0.16, "highest_NQR_line_MHz": 0.129}, "H6": {"Vzz_1e21_V_per_m2": 2.84, "asymmetry": 0.06, "isotope": "2H", "quadrupole_coupling_size_MHz": 0.196, "highest_NQR_line_MHz": 0.15}, "H7": {"Vzz_1e21_V_per_m2": 3.37, "asymmetry": 0.17, "isotope": "2H", "quadrupole_coupling_size_MHz": 0.233, "highest_NQR_line_MHz": 0.185}, "H8": {"Vzz_1e21_V_per_m2": 2.86, "asymmetry": 0.09, "isotope": "2H", "quadrupole_coupling_size_MHz": 0.197, "highest_NQR_line_MHz": 0.152}, "H9": {"Vzz_1e21_V_per_m2": 2.76, "asymmetry": 0.09, "isotope": "2H", "quadrupole_coupling_size_MHz": 0.19, "highest_NQR_line_MHz": 0.147}, "H10": {"Vzz_1e21_V_per_m2": 2.66, "asymmetry": 0.09, "isotope": "2H", "quadrupole_coupling_size_MHz": 0.184, "highest_NQR_line_MHz": 0.142}, "H11": {"Vzz_1e21_V_per_m2": 2.74, "asymmetry": 0.04, "isotope": "2H", "quadrupole_coupling_size_MHz": 0.189, "highest_NQR_line_MHz": 0.144}, "H12": {"Vzz_1e21_V_per_m2": 2.78, "asymmetry": 0.06, "isotope": "2H", "quadrupole_coupling_size_MHz": 0.192, "highest_NQR_line_MHz": 0.147}, "H13": {"Vzz_1e21_V_per_m2": 2.73, "asymmetry": 0.08, "isotope": "2H", "quadrupole_coupling_size_MHz": 0.189, "highest_NQR_line_MHz": 0.145}, "O1": {"Vzz_1e21_V_per_m2": 13.8, "asymmetry": 0.4, "isotope": "17O", "quadrupole_coupling_size_MHz": 8.54, "highest_NQR_line_MHz": 2.49}, "O2": {"Vzz_1e21_V_per_m2": -16.2, "asymmetry": 0.92, "isotope": "17O", "quadrupole_coupling_size_MHz": 10.0, "highest_NQR_line_MHz": 2.69}, "O3": {"Vzz_1e21_V_per_m2": -15.3, "asymmetry": 0.26, "isotope": "17O", "quadrupole_coupling_size_MHz": 9.44, "highest_NQR_line_MHz": 2.79}, "N1": {"Vzz_1e21_V_per_m2": -8.27, "asymmetry": 0.79, "isotope": "14N", "quadrupole_coupling_size_MHz": 4.09, "highest_NQR_line_MHz": 3.87}, "N2": {"Vzz_1e21_V_per_m2": -9.72, "asymmetry": 0.49, "isotope": "14N", "quadrupole_coupling_size_MHz": 4.8, "highest_NQR_line_MHz": 4.19}, "Br1": {"Vzz_1e21_V_per_m2": 74.5, "asymmetry": 0.04, "Vzz_axis": "towards a neighbouring C", "isotope": "79Br", "quadrupole_coupling_size_MHz": 556, "highest_NQR_line_MHz": 278}, "Br2": {"Vzz_1e21_V_per_m2": 76.1, "asymmetry": 0.09, "Vzz_axis": "towards a neighbouring C", "isotope": "79Br", "quadrupole_coupling_size_MHz": 568, "highest_NQR_line_MHz": 284}, "Br3": {"Vzz_1e21_V_per_m2": 75.8, "asymmetry": 0.01, "Vzz_axis": "towards a neighbouring C", "isotope": "79Br", "quadrupole_coupling_size_MHz": 566, "highest_NQR_line_MHz": 283}}}, "ground_state": {"method": "r²SCAN+rVV10", "program": "dft", "energy_above_hull_meV_per_atom": 317, "magnetic_order": "none"}, "notes_on_the_results": {"notes": ["By Löwdin's projections, Br1's p orbital along the axis of Vzz holds 1.20 electrons, and the two across it 1.94 each on average; Br2's p orbital along the axis of Vzz holds 1.20 electrons, and the two across it 1.94 each on average; Br3's p orbital along the axis of Vzz holds 1.19 electrons, and the two across it 1.94 each on average. These counts move charge from anions to cations, so they compare only between sites with like neighbours, and to about 0.03 electron. In our tests such counts followed large changes of a gradient, but not always those of about 10%.", "Where the asymmetry is near 1, Vzz's sign and axis say little.", "The remaining notes are on the crystal's structure and ground state.", "Its volume ends 6% smaller than in the measured structure from which it began. The calculation leaves out thermal and zero-point expansion."]}, "run_times": {"this_property": ["r²SCAN+rVV10 single point with electric field gradients (72 atoms, 60 k-points): 33 s on 16 vCPUs (Intel Xeon).", "r²SCAN+rVV10 single point (72 atoms, 60 k-points): 30 s on 16 vCPUs (AMD EPYC).", "Together these used 17 vCPU-minutes."]}}